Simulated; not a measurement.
{"formula": "MgAg2Al", "space_group": "P4/mmm", "property": "optical response and colour of a metal", "method": {"name": "r²SCAN", "program": "dft", "known_error": "In our tests on 21 metals, its reflectance near 633 nm missed the measured one by 4 percentage points in the median, but by 19 to 28 in copper, TiN and AuAl₂, and in an earlier test by 38 in VN."}, "notes": ["The spectrum is that of independent particles, without local fields or spin–orbit coupling. The free electrons' damping isn't calculated, but taken as 0.1 eV. The transitions between bands are smeared by 0.1 eV, and their lifetimes, which would smooth peaks and dips, are left out.", "A reflectance is a flat surface's at normal incidence, and the colour is that of its mirror reflection in daylight. They and ε are means over polarisations. The film is free-standing and has that mean ε, and the sunlight is AM1.5G. The sphere is far smaller than the wavelength, and a value for a range is a mean over photon energy.", "r²SCAN puts the filled d bands of Ag too high, so any transitions from them begin too low, in a true metal by some tenths of an eV.", "The lowest plasmon is taken as the first energy at which ε₁ rises through zero with an ε₂ under 2, or under 5 if that zero is sharp. The strongest peak of energy loss can lie far higher. Over 8 eV ε₁ often grazes zero, so the plasmon can be many eV wide, and another zero could have counted. Its energy hasn't been tested against measurement."], "structure": {"cell": {"a": 3.197, "c": 6.641}, "sites": [["Mg", "1a", 0, 0, 0], ["Ag", "2h", 0.5, 0.5, 0.266], ["Al", "1b", 0, 0, 0.5]], "relaxed_in": "r²SCAN", "starting_structure": "a calculated one from the Open Quantum Materials Database"}, "values": {"unscreened_plasma_energy_of_free_electrons_eV": 7.3, "least_unscreened_plasma_energy_over_polarisations_eV": 6.69, "polarisation_of_plasmon_and_onset": "across c", "lowest_plasmon_eV": 10.47, "interband_onset_eV": null, "reflectance_percent": {"450 nm": 77, "550 nm": 68, "633 nm": 66, "650 nm": 65}, "permittivity_at_633_nm": {"ε1": -9.1, "ε2": 30}, "interband_ε2": {"0.5 eV": 47, "0.75 eV": 9.9, "1 eV": 5.9, "1.25 eV": 14, "1.5 eV": 27, "2 eV": 29, "3 eV": 9.3, "5 eV": 1.9}, "plasmonic_quality_−ε1/ε2_at_633_nm": 0.3, "colour_CIELAB": {"L*": 86, "a*": 1, "b*": -6, "C*": 6}, "sunlight_absorbed_by_an_opaque_piece_percent": 28, "daylight_through_a_10_nm_film_percent": 14, "width_of_hyperbolic_range_eV": 0.0, "absorption_of_a_small_sphere_in_water_um2_per_um3": {"400 to 700 nm": 9.4, "700 to 1350 nm": 5.0}, "mean_interband_ε2_from_800_to_2500_nm": 16}, "ground_state": {"method": "r²SCAN", "program": "dft", "energy_above_hull_meV_per_atom": 36, "magnetic_order": "none"}, "notes_on_the_results": {"notes": ["The free electrons' plasma energy is 7.30 eV (7.6 across c and 6.7 along c). The plasmon is given for light polarised across c, where the crystal conducts best. With the transitions between bands, the lowest plasmon lies at 10.47 eV, where that polarisation's ε₁ rises through zero and ε₂, with the free electrons' part, is 1.5.", "Up to 8 eV, the mean ε₂ of the transitions between bands has a local peak of 30 at 1.8 eV. For light polarised across c, the ε₂ of the transitions between bands is already over 1 at 0.3 eV, the lowest energy that is looked at, so no onset is given. A clear window, in which it stays under 1 just above the plasmon, is looked for only where the plasmon lies under 5 eV.", "Between 0.5 and 5 eV, a small sphere of it in water absorbs with its most prominent peak at 1.26 eV, where its cross-section for each volume is 7.7 μm² per μm³ and ε is −6.0 + 16i for the polarisation that absorbs most. By 5 eV that cross-section has risen further, to 271. The sphere's plasmon needs ε₁ near −3.5 and a small ε₂.", "From 1.35 eV to 1.44 eV, ε₁ is negative for one polarisation and positive for another. But to count as hyperbolic it has to be larger in size than ε₂ in both, and no such range is 0.05 eV wide. Within that stretch it comes nearest at 1.40 eV, where ε is −2.4 + 24i across c and 1.1 + 26i along c.", "The remaining notes are on the crystal's structure and ground state.", "The crystal lies 36 meV per atom above another structure of this formula, one from the Materials Project in space group Fm-3m."]}, "run_times": {"this_property": ["r²SCAN single point with independent-particle optics (4 atoms, 968 k-points, 484-point k-mesh for the optics, 47 bands, k·p interpolation between the k-points): 43 s on 4 vCPUs (Intel Xeon)."]}}